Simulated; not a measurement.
{"material": "amorphous B₃₅Si₃₁C₂₅O₉ at 2.072 g/cm³", "family": "covalent amorphous films", "design": {"base": "B", "second": "O", "second_percent": 9, "third": "Si", "third_percent": 31, "fourth": "C", "fourth_percent": 25, "packing": 81}, "nominal_atomic_percent": {"B": 35.0, "C": 25.0, "O": 9.0, "Si": 31.0}, "method": "One cell of this glass, which learned potentials quenched from the melt and DFT then relaxed. One cell's values scatter about the glass's. Springs hindered gas molecules from forming while it was hot, and O from bonding to C or H. The density is an input. So fast a quench leaves far more dangling bonds than a real film has, and the composition may really crystallise or unmix. VASP then calculated the cells in r²SCAN+rVV10 at one k-point, without spin. A cell counts as relaxed if no force is over 0.15 eV/Å. A learned potential proposes how the ions follow a strain or a field, and directions in which it slides are pinned. That can leave one cell's modulus a fifth too high. The moduli are Voigt's averages, an upper bound. Neighbours are counted within 0.4 Å of the sum of their covalent radii but not across four-membered rings, and their means are over the atoms other than hydrogen. The mean bond length averages each kind of bond's median, and leaves out bonds to hydrogen. The formation energy is from the elements' crystals and molecules, whose runs had their own cutoff and k-meshes, with no correction. The electrons' responses are plain r²SCAN's. The spectrum is of independent electrons on a finer mesh, with the empty bands raised by HSE06's shift. The index is at 633 nm, from ε∞ in a finite field, with that spectrum's dispersion. A defect's absorption can pull a cell's index below √ε∞.", "check_against_measurements": {"summary": "Against measurements on deposited films, at their measured densities, this method's mean error, and its root-mean-square error in a change, were: Young's modulus 15% high and 31% (9 cases, and 4 with no value); index 31% high and 76% (10 cases, and 7 with no value); dielectric constant κ 4% low and 23% (13 cases, and 1 with no value). Over amorphous materials of all sorts, they were 1% high and 2% for 50 bond lengths, and 1% high and 13% for 53 coordination numbers. The index did no better than predicting no change. No formation energy or thermal conductivity was compared.", "properties": {"Young's modulus": {"bar": "missed, with an error in a change of 31%, against a bar of 22% and 143% for predicting no change", "least_change_taken_as_resolved": "37%"}, "dielectric constant κ": {"bar": "missed, with an error in a change of 23%, against a bar of 15% and 40% for predicting no change", "least_change_taken_as_resolved": "27%"}, "mean bond length": {"bar": "missed, with an error in a change of 2.7% among films, against a bar of 2% and 22% for predicting no change", "least_change_taken_as_resolved": "4%"}, "mean coordination number": {"bar": "missed, with an error in a change of 13% (15% among films), against a bar of 10% and 69% for predicting no change", "least_change_taken_as_resolved": "17%"}}, "failed": {"refractive index": "an error in a change of 76%, against a bar of 3.5% and 18% for predicting no change"}}, "atoms_in_the_cell": {"B": 34, "C": 24, "O": 9, "Si": 30}, "density_g_per_cm3": 2.072, "youngs_modulus_gpa": 137.298, "mean_coordination": 3.711, "mean_bond_length_angstrom": 1.838, "formation_energy_ev_per_atom": 0.0, "pressure_gpa": -5.218, "bulk_modulus_gpa": 77.234, "shear_modulus_gpa": 57.031, "failures": [], "structure_from_the_learned_potential": {"cubic_cell_side_angstrom": 10.959, "positions_angstrom": {"B": [[7.383, 9.274, 6.545], [3.582, 10.658, 5.527], [0.031, 1.737, 0.702], [0.995, 0.016, 1.042], [10.208, 8.176, 6.098], [3.107, 4.162, 6.957], [8.014, 2.553, 6.266], [8.498, 7.92, 6.048], [7.382, 8.597, 4.849], [5.228, 2.439, 9.395], [7.336, 10.007, 0.924], [9.125, 0.262, 10.505], [0.39, 7.101, 6.884], [8.053, 10.533, 2.384], [1.813, 4.401, 9.014], [5.203, 9.877, 7.757], [0.632, 7.306, 0.28], [0.476, 5.42, 7.187], [9.286, 9.291, 2.904], [6.546, 2.118, 8.334], [9.802, 9.482, 8.557], [8.091, 9.979, 4.015], [1.922, 7.252, 7.209], [6.969, 10.255, 5.168], [9.1, 9.2, 7.088], [10.286, 9.849, 6.001], [5.606, 7.163, 1.982], [3.13, 3.448, 2.209], [10.347, 5.521, 1.556], [5.449, 10.906, 5.403], [9.402, 8.907, 4.633], [6.895, 7.611, 0.654], [5.951, 8.949, 0.886], [8.563, 10.611, 5.875]], "C": [[9.378, 1.649, 0.355], [2.121, 4.341, 10.378], [6.75, 3.042, 7.053], [3.253, 7.243, 7.715], [8.811, 1.176, 6.242], [9.077, 3.575, 5.641], [5.662, 5.492, 8.836], [10.011, 1.587, 3.278], [3.835, 7.21, 10.536], [0.698, 2.012, 5.701], [1.26, 1.168, 10.889], [1.597, 4.256, 7.558], [10.318, 6.818, 0.967], [7.798, 4.117, 9.881], [10.037, 2.82, 8.449], [3.844, 2.046, 9.317], [1.784, 9.3, 9.575], [1.659, 0.896, 7.833], [3.611, 2.942, 6.109], [4.575, 0.016, 6.775], [10.148, 4.375, 2.355], [1.956, 3.085, 3.16], [10.017, 10.878, 9.185], [8.722, 4.843, 5.113]], "O": [[4.56, 9.521, 8.919], [3.905, 4.589, 2.325], [2.259, 10.432, 5.403], [7.56, 1.245, 8.675], [3.458, 2.621, 1.15], [8.072, 10.361, 10.764], [6.39, 9.239, 7.56], [4.419, 10.847, 4.445], [8.15, 6.465, 2.964]], "Si": [[7.221, 4.638, 8.195], [0.232, 2.833, 2.43], [0.963, 0.155, 6.199], [2.677, 2.488, 10.683], [3.363, 8.419, 9.107], [4.043, 8.314, 1.122], [9.161, 3.05, 10.094], [5.629, 6.687, 10.277], [5.503, 3.391, 5.591], [3.505, 1.367, 7.642], [1.029, 0.081, 9.371], [7.941, 6.03, 6.286], [4.314, 5.781, 7.487], [2.164, 2.727, 4.852], [6.812, 3.364, 3.045], [9.963, 2.04, 5.042], [0.745, 2.521, 7.521], [2.251, 6.137, 10.752], [6.009, 4.096, 10.386], [10.551, 10.879, 2.518], [6.544, 7.129, 3.732], [8.671, 4.85, 3.296], [5.42, 5.004, 1.756], [1.647, 9.11, 0.534], [8.776, 7.578, 1.666], [5.717, 5.731, 5.493], [0.377, 8.078, 9.083], [9.689, 4.316, 7.307], [9.127, 1.192, 8.069], [8.476, 1.562, 2.143]]}}, "structure_relaxed_by_dft": {"cubic_cell_side_angstrom": 10.959, "positions_angstrom": {"B": [[7.369, 9.278, 6.546], [3.574, 10.625, 5.493], [0.041, 1.742, 0.711], [0.941, 0.05, 1.008], [10.227, 8.188, 6.162], [3.121, 4.187, 6.955], [8.011, 2.548, 6.293], [8.523, 7.898, 6.092], [7.435, 8.58, 4.868], [5.215, 2.471, 9.376], [7.363, 9.923, 0.953], [9.138, 0.261, 10.51], [0.423, 7.133, 6.976], [8.154, 10.477, 2.43], [1.784, 4.43, 9.02], [5.186, 9.884, 7.743], [0.651, 7.337, 0.351], [0.45, 5.432, 7.267], [9.353, 9.244, 2.9], [6.519, 2.101, 8.33], [9.771, 9.45, 8.598], [8.235, 9.936, 4.081], [1.989, 7.313, 7.178], [7.024, 10.25, 5.15], [9.093, 9.214, 7.105], [10.249, 9.867, 5.929], [5.568, 7.236, 2.02], [3.105, 3.495, 2.178], [10.343, 5.487, 1.529], [5.461, 10.858, 5.365], [9.408, 8.761, 4.644], [6.899, 7.559, 0.662], [5.947, 8.887, 0.96], [8.573, 10.637, 5.945]], "C": [[9.379, 1.653, 0.349], [2.091, 4.361, 10.387], [6.728, 3.027, 7.023], [3.326, 7.31, 7.641], [8.808, 1.202, 6.266], [9.099, 3.617, 5.656], [5.681, 5.521, 8.791], [9.997, 1.596, 3.287], [3.824, 7.208, 10.51], [0.688, 2.048, 5.695], [1.262, 1.172, 10.866], [1.61, 4.279, 7.549], [10.326, 6.826, 1.006], [7.777, 4.124, 9.871], [10.032, 2.818, 8.461], [3.83, 2.029, 9.268], [1.775, 9.295, 9.55], [1.632, 0.873, 7.799], [3.603, 2.937, 6.102], [4.568, 0.002, 6.736], [10.138, 4.368, 2.353], [1.954, 3.143, 3.163], [10.012, 10.862, 9.199], [8.703, 4.847, 5.098]], "O": [[4.562, 9.557, 8.93], [3.85, 4.672, 2.255], [2.239, 10.477, 5.352], [7.548, 1.242, 8.692], [3.434, 2.648, 1.136], [8.115, 10.32, 10.835], [6.368, 9.218, 7.529], [4.436, 10.704, 4.407], [8.143, 6.445, 2.952]], "Si": [[7.18, 4.606, 8.183], [0.245, 2.821, 2.439], [0.943, 0.187, 6.154], [2.686, 2.474, 10.647], [3.375, 8.439, 9.088], [4.008, 8.355, 1.119], [9.137, 3.056, 10.103], [5.634, 6.638, 10.278], [5.479, 3.372, 5.577], [3.492, 1.348, 7.606], [1.025, 0.07, 9.343], [7.995, 6.022, 6.327], [4.347, 5.821, 7.45], [2.155, 2.762, 4.849], [6.773, 3.321, 3.01], [9.95, 2.045, 5.052], [0.758, 2.518, 7.53], [2.263, 6.142, 10.802], [5.982, 4.098, 10.379], [10.563, 10.865, 2.54], [6.537, 7.176, 3.739], [8.604, 4.811, 3.272], [5.37, 5.112, 1.712], [1.64, 9.142, 0.512], [8.752, 7.567, 1.68], [5.78, 5.705, 5.487], [0.336, 8.067, 9.12], [9.676, 4.305, 7.353], [9.12, 1.187, 8.096], [8.493, 1.548, 2.12]]}}, "run_times": ["melt and quenches on learned NEPs in LAMMPS, and an anneal on PET-MAD-S 1.6, 6 runs (97 to 103 atoms): 2,668 to 4,630 s each on 4 vCPUs (AMD EPYC, Intel Xeon).", "r²SCAN+rVV10 relaxation in VASP, 6 runs (97 to 103 atoms): 407 to 1,862 s each on 16 vCPUs (AMD EPYC).", "r²SCAN response to a field in VASP, with no result, 2 runs: 69 to 73 s each on 16 vCPUs (AMD EPYC).", "r²SCAN+rVV10 elastic constants in VASP, 6 runs (97 to 103 atoms): 636 to 1,806 s each on 16 vCPUs (AMD EPYC, Intel Xeon).", "HSE06 levels in VASP, 4 runs (97 to 103 atoms): 55 to 183 s each on 16 vCPUs (AMD EPYC, Intel Xeon).", "r²SCAN optical spectrum in VASP, 4 runs (97 to 103 atoms): 426 to 584 s each on 16 vCPUs (AMD EPYC, Intel Xeon).", "r²SCAN response to a field in VASP, 2 runs (97 to 103 atoms): 1,617 to 1,803 s each on 16 vCPUs (AMD EPYC).", "r²SCAN response to a field in VASP (again, by damped steps, as the Born charges had missed their sum rule), 2 runs (97 to 103 atoms): 3,603 to 6,299 s each on 16 vCPUs (Intel Xeon).", "r²SCAN+rVV10 force constants in VASP, 2 runs (97 to 103 atoms): 731 to 811 s each on 16 vCPUs (AMD EPYC)."]}